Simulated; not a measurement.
{"formula": "LiAuSn", "space_group": "P6_3/mmc", "property": "relaxed structure and formation energy", "method": {"name": "r²SCAN", "program": "dft", "known_error": "On alloys and other crystals with few anions or none in our tests, it missed measured formation enthalpies by 0.05 eV per atom and volumes by 1.5% on average. Its competing phases and elements may have used one too. Put on one zero, their energies agreed within 0.13 meV per atom in nine of ten, but about one magnetic run in fifty ended in another state."}, "notes": ["A learned potential took the relaxation's first steps, and DFT finished it. No distortion of lower symmetry was looked for, except any that an order of spins or orbitals brings, so the crystal may be unstable against one.", "The values with spin–orbit coupling rest on a further run, with no atom moved. All the others leave it out.", "The hull is built from a list of measured and predicted phases of these elements, in the same method. Most of those were relaxed by a learned potential and then loosely by DFT, which in a few left the potential's cell as it was.", "In our tests the cohesive energies of 22 transition metals missed by 0.4 eV per atom on average, and a compound carries its elements' errors in proportion.", "The states at the Fermi level are averaged over about 0.1 eV.", "The formation energy is relative to bcc Li, fcc Au and grey Sn.", "r²SCAN puts grey tin, the reference for Sn, about 0.1 eV per atom too far below white tin, the metal (against the real difference in Mehl et al., arXiv:2010.07168). So a metal's formation energy can be about 0.1 eV too high for each Sn atom, as our fit to measured intermetallics also finds, with a wide scatter. That changes its energy above the hull only where elemental Sn is a competing phase."], "values": {"formation_energy_eV_per_atom": -0.425, "energy_above_hull_meV_per_atom": 0, "cohesive_energy_eV_per_atom": 3.18, "band_gap_eV": 0.0, "states_at_fermi_level_per_eV_per_atom": 0.25, "unenhanced_sommerfeld_coefficient_mJ_per_K2_per_mol_of_atoms": 0.59, "density_g_per_cm3": 9.24, "volume_Å3_per_atom": 19.32, "magnetic_order": "none", "formation_energy_with_spin_orbit_eV_per_atom": -0.434, "band_gap_with_spin_orbit_eV": 0.0, "states_at_fermi_level_with_spin_orbit_per_eV_per_atom": 0.26, "dimensions_of_bonding": 3, "is_polar": false, "nearest_neighbours_Å": {"Au–Sn": 2.72, "Li–Li": 3.01}, "neighbours": {"Li": "2 Li at 3.01 Å, 6 Au at 3.11 Å and 6 Sn at 3.11 Å", "Au": "5 Sn (3 at 2.72 and 2 at 3.01 Å) and 6 Li at 3.11 Å", "Sn": "5 Au (3 at 2.72 and 2 at 3.01 Å) and 6 Li at 3.11 Å"}, "lowest_mixture_of_other_formulas": [{"formula": "Li2AuSn2", "space_group": "I4_1/amd", "share_of_atoms": 0.556, "formation_energy_eV_per_atom": -0.47, "structure_is_from": "the Materials Project"}, {"formula": "LiAu2Sn", "space_group": "Pmmn", "share_of_atoms": 0.444, "formation_energy_eV_per_atom": -0.368, "structure_is_from": "Alexandria"}], "energy_above_that_mixture_meV_per_atom": 0}, "measured": ["Measured at an unlisted temperature: a = 4.671 Å and c = 6.037 Å (Hoffmann et al., Journal of Materials Chemistry, 2002; COD 7209391). The relaxed volume is 1.6% larger.", "Measured: volume 19.01 Å³/atom (diffraction)."], "structure": {"cell": {"a": 4.714, "c": 6.021}, "sites": [["Li", "2a", 0, 0, 0], ["Au", "2c", "1/3", "2/3", 0.25], ["Sn", "2d", "1/3", "2/3", 0.75]], "relaxed_in": "r²SCAN", "before_relaxation": {"source": "a measured one from the Crystallography Open Database", "space_group": "P6_3/mmc", "cell": {"a": 4.671, "c": 6.037}, "sites": [["Li", "2a", 0, 0, 0], ["Au", "2c", "1/3", "2/3", 0.25], ["Sn", "2d", "1/3", "2/3", 0.75]]}}, "notes_on_the_results": {"notes": ["Another structure of this formula, one built by analogy with a form of NaAuSn, in space group Pnma, is level with the crystal, and has nearly the same volume.", "The relaxed crystal is itself among the listed phases, one from the Materials Project, and the Materials Project or the COD lists a sample in its space group.", "No lower state came from starting with parallel spins."]}, "run_times": {"relaxation_and_ground_state": ["r²SCAN single point, 5 runs (6 atoms): from 4 s (384 k-points, light settings) to 11 s (968 k-points) on 4 vCPUs (AMD EPYC), summing to 38 s.", "r²SCAN relaxation (6 atoms, 384 k-points, 5 steps): 13 s on 4 vCPUs (AMD EPYC).", "r²SCAN relaxation (6 atoms, 968 k-points, 5 steps): 11 s on 16 vCPUs (AMD EPYC).", "r²SCAN single point with band energies (6 atoms, 567 k-points, bands at 162 k-points): 16 s on 4 vCPUs (AMD EPYC).", "r²SCAN single point with density of states (6 atoms, 180 k-points, 1,440-point k-mesh for the density of states): 8 s on 4 vCPUs (AMD EPYC).", "r²SCAN+SOC single point with density of states (6 atoms, 180 k-points, 1,440-point k-mesh for the density of states): 9 s on 16 vCPUs (AMD EPYC).", "Together these used 10 vCPU-minutes."]}}